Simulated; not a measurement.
{"formula": "La2IrPdAu", "space_group": "P4/nmm", "property": "electric field gradients and quadrupole couplings", "method": {"name": "r²SCAN", "program": "our DFT code", "known_error": "These runs use's own PAW data, which differ from the ground state's."}, "notes": ["The gradients are for atoms at rest. Vzz is the tensor's principal value of largest size. A coupling is the size of eQVzz/h, for the isotope's tabulated quadrupole moment Q (Stone, IAEA, INDC(NDS)-0833, 2021). A site's number counts its element's sites in the structure's order.", "Spin–orbit coupling is left out, which can move the gradients at and beside Ir and Au. In our tests it moved some heavy elements' by next to nothing, and Bi's in Bi₂Se₃ by over half."], "caution": "Some of these results are doubtful; see the notes after them.", "structure": {"origin_choice": 2, "cell": {"a": 4.281, "c": 13.235}, "sites": [["La", "2c", 0.25, 0.25, 0.1796], ["La", "2c", 0.25, 0.25, 0.6097], ["Ir", "2c", 0.25, 0.25, 0.3843], ["Pd", "2a", 0.75, 0.25, 0], ["Au", "2c", 0.25, 0.25, 0.8624]], "relaxed_in": "r²SCAN", "starting_structure": "a calculated one from the Alexandria database"}, "values": {"sites": {"La1": {"Vzz_1e21_V_per_m2": 1.42, "asymmetry": 0.0, "isotope": "139La", "quadrupole_coupling_size_MHz": 7.07, "highest_NQR_line_MHz": 1.52}, "La2": {"Vzz_1e21_V_per_m2": -1.41, "asymmetry": 0.0, "isotope": "139La", "quadrupole_coupling_size_MHz": 7.01, "highest_NQR_line_MHz": 1.5}, "Ir": {"Vzz_1e21_V_per_m2": 11.0, "asymmetry": 0.0, "isotope": "191Ir", "quadrupole_coupling_size_MHz": 217, "highest_NQR_line_MHz": 109}, "Pd": {"Vzz_1e21_V_per_m2": 7.14, "asymmetry": 0.0, "isotope": "105Pd", "quadrupole_coupling_size_MHz": 114, "highest_NQR_line_MHz": 34.2}, "Au": {"Vzz_1e21_V_per_m2": -26.0, "asymmetry": 0.0, "Vzz_axis": "along c", "isotope": "197Au", "quadrupole_coupling_size_MHz": 343, "highest_NQR_line_MHz": 172}}}, "ground_state": {"method": "r²SCAN", "program": "our DFT code", "energy_above_hull_meV_per_atom": 79, "magnetic_order": "none"}, "notes_on_the_results": {"notes": ["By Löwdin's projections in our DFT code, Au's d orbitals hold 9.60 electrons, and dxy + dx²−y² − (dxz + dyz)/2 − dz² is −0.04, with z along the axis of Vzz. These counts move charge from anions to cations, so they compare only between sites with like neighbours, and to about 0.03 electron. A positive imbalance makes Vzz more positive, but uneven p orbitals, which aren't counted, often outweigh it.", "The gradient at Pd is what is left of large parts that cancel. In our repeats of gradients over 0.3 × 10²¹ V/m² that passed our other checks, our DFT code's and VASP's sizes differed by over a quarter at 3 of 36 sites of Pd.", "The gradient at Au is less sure than the known error says. Those of linear gold(I) were 11 to 38% too small, and those of square-planar gold(III) up to 1.9 mm/s off, most of all where the measured one is near zero.", "The gradient at Ir is less sure than the known error says.", "At La1, La2, Ir and Pd, a coarser mesh of k-points may change the gradient by up to a quarter, or by 0.04 × 10²¹ V/m² where it is small."]}, "run_times": {"this_property": ["Our DFT code, r²SCAN single point with electric field gradients (10 atoms, 1,600 k-points): 2.1 min on 4 vCPUs (Intel Xeon).", "Our DFT code, r²SCAN single point with electric field gradients on a coarser k-mesh as a check (10 atoms, 768 k-points): 1.9 min on 4 vCPUs (Intel Xeon).", "Our DFT code, r²SCAN single point (10 atoms, 384 k-points): 52 s on 4 vCPUs (Intel Xeon).", "Together these used 19 vCPU-minutes."]}}